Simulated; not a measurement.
{"formula": "Ni3RhAs8", "space_group": "P2/m", "property": "electric field gradients and quadrupole couplings", "method": {"name": "r²SCAN", "program": "our DFT code", "known_error": "In our tests on 74 crystals, 83 quadrupole couplings of various elements lay typically 10% from the measured ones, and within 25% four times in five, though small ones can be far off."}, "notes": ["The gradients are for atoms at rest. Vzz is the tensor's principal value of largest size. A coupling is the size of eQVzz/h, for the isotope's tabulated quadrupole moment Q (Stone, IAEA, INDC(NDS)-0833, 2021). A site's number counts its element's sites in the structure's order."], "caution": "Some of these results are doubtful; see the notes after them.", "structure": {"cell": {"a": 4.848, "b": 3.523, "c": 11.688, "beta": 90.07}, "sites": [["Ni", "1a", 0, 0, 0], ["Ni", "2n", 0.4989, 0.5, 0.7542], ["Rh", "1c", 0, 0, 0.5], ["As", "2m", 0.2043, 0, 0.6904], ["As", "2m", 0.2006, 0, 0.1835], ["As", "2n", 0.2979, 0.5, 0.9366], ["As", "2n", 0.3106, 0.5, 0.4312]], "relaxed_in": "r²SCAN", "starting_structure": "a calculated one, made by putting other elements into a structure from the Materials Project or the Crystallography Open Database and relaxing it with the learned potential PET-OMat"}, "values": {"sites": {"Ni1": {"Vzz_1e21_V_per_m2": 0.97, "asymmetry": 0.83, "isotope": "61Ni", "quadrupole_coupling_size_MHz": 3.78, "highest_NQR_line_MHz": 2.1}, "Ni2": {"Vzz_1e21_V_per_m2": -1.1, "asymmetry": 0.61, "isotope": "61Ni", "quadrupole_coupling_size_MHz": 4.31, "highest_NQR_line_MHz": 2.29}, "Rh": {"Vzz_1e21_V_per_m2": 5.07, "asymmetry": 0.51}, "As1": {"Vzz_1e21_V_per_m2": -10.2, "asymmetry": 0.67, "Vzz_axis": "towards a neighbouring Rh", "isotope": "75As", "quadrupole_coupling_size_MHz": 76.9, "highest_NQR_line_MHz": 41.3}, "As2": {"Vzz_1e21_V_per_m2": 6.45, "asymmetry": 0.59, "Vzz_axis": "towards a neighbouring As", "isotope": "75As", "quadrupole_coupling_size_MHz": 48.5, "highest_NQR_line_MHz": 25.6}, "As3": {"Vzz_1e21_V_per_m2": 6.71, "asymmetry": 0.84, "Vzz_axis": "towards a neighbouring As", "isotope": "75As", "quadrupole_coupling_size_MHz": 50.5, "highest_NQR_line_MHz": 28.0}, "As4": {"Vzz_1e21_V_per_m2": -6.92, "asymmetry": 0.9, "Vzz_axis": "at 24° to its shortest bond (to Ni)", "isotope": "75As", "quadrupole_coupling_size_MHz": 52.0, "highest_NQR_line_MHz": 29.3}}}, "ground_state": {"method": "r²SCAN", "program": "our DFT code", "energy_above_hull_meV_per_atom": 16, "magnetic_order": "none"}, "notes_on_the_results": {"notes": ["By Löwdin's projections, As1's p orbital along the axis of Vzz holds 1.23 electrons, and the two across it 1.09 each on average; As3's p orbital along the axis of Vzz holds 1.03 electrons, and the two across it 1.21 each on average; As4's p orbital along the axis of Vzz holds 1.20 electrons, and the two across it 1.09 each on average. These counts move charge from anions to cations, so they compare only between sites with like neighbours, and to about 0.03 electron. In our tests an imbalance of under 0.2 electron followed the gradient poorly.", "The gradient at Ni1 and Ni2 is less sure than the known error says. In our repeats of gradients over 0.3 × 10²¹ V/m² that passed our other checks, our DFT code's and VASP's sizes differed by over a quarter at 17 of 48 sites of Ni and 12 of 44 of Ir, against 4% of all others.", "At Ni1, Ni2 and Rh, a coarser mesh of k-points may change the gradient by up to a quarter, or by 0.04 × 10²¹ V/m² where it is small.", "Where the asymmetry is near 1, Vzz's sign and axis say little."]}, "run_times": {"this_property": ["Our DFT code, r²SCAN single point with electric field gradients, 2 runs (12 atoms): 12 s (420 k-points) and 45 s (936 k-points) on 16 vCPUs.", "Our DFT code, r²SCAN single point (12 atoms, 420 k-points): 39 s on 16 vCPUs (Intel Xeon).", "Together these used 26 vCPU-minutes."]}}